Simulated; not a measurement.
{"formula": "Cs2MoIO4F5", "space_group": "Cmc2_1", "property": "Bader charges", "method": {"name": "r²SCAN, with Bader's analysis of the density", "program": "our DFT code", "known_error": "In our tests on over 100 crystals, our DFT code's and VASP's mean charges of an element differed by 0.01 e in the median, and by about 0.3 e at most, in perchlorates, where our DFT code's match a calculation with all the electrons."}, "notes": ["Sites are numbered by element in the order of the structure's list, and are given only where an element's atoms differ by 0.05 e or more.", "A Bader charge is not an oxidation state: in a salt it's usually smaller, and in an alloy it also counts how the atoms share the space.", "Our own script averages the atoms' charges, and gives any maximum of the density on a bond between two like atoms of a non-metal or metalloid to those atoms.", "The values leave out spin–orbit coupling.", "The remaining notes are on the crystal's structure and ground state.", "In a wide-gap oxide of Ti, V, Nb, Ta, Mo or W, the gap in r²SCAN is typically 0 to 15% below the measured edge of absorption, by our tests."], "values": {"mean_charges_e": {"Cs": 0.94, "Mo": 2.9, "I": 2.88, "O": -1.01, "F": -0.73}, "charges_of_unlike_sites_e": {"O1": -1.09, "O2": -1.16, "O3": -0.89, "F1": -0.68, "F2": -0.76, "F3": -0.72}, "mean_basin_volumes_Å3": {"Cs": 36.4, "Mo": 8.8, "I": 14.9, "O": 16.8, "F": 16.5}}, "structure": {"cell": {"a": 12.207, "b": 10.372, "c": 7.897}, "sites": [["Cs", "8b", 0.1873, 0.1515, 0], ["Mo", "4a", 0, 0.19, 0.5008], ["I", "4a", 0, 0.4759, 0.7721], ["O", "4a", 0, 0.3527, 0.9266], ["O", "4a", 0, 0.386, 0.5704], ["O", "8b", 0.1104, 0.1558, 0.6267], ["F", "4a", 0, 0.0367, 0.3685], ["F", "8b", 0.1034, 0.2652, 0.324], ["F", "8b", 0.163, 0.4663, 0.7674]], "relaxed_in": "r²SCAN", "starting_structure": "a calculated one from the Open Quantum Materials Database"}, "ground_state": {"method": "r²SCAN", "program": "our DFT code", "energy_above_hull_meV_per_atom": 6, "magnetic_order": "none"}, "run_times": {"this_property": ["Our DFT code, r²SCAN single point with Bader charges (26 atoms, 105 k-points): 17 s on 16 vCPUs (AMD EPYC)."]}}